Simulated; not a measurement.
{"material": "amorphous SiO₂/largely crystalline HfO₂ with an oxide layer of Cs, at 3.6×10¹⁴ cations/cm²", "family": "thinner and thicker dipole layers between amorphous silica and largely crystalline hafnia", "design": {"dopant": "Cs", "codopant": null, "share": 50, "cations": 4}, "added_cations_1e14_per_cm2": {"Cs": 3.63}, "method": "Learned potentials made this structure. NEP89 quenched the two films, and PET-MAD relaxed them, and then, with every mass set to 25 u, melted the middle of the stack at 5000 K, held it at 3200 K for 4.5 ps, cooled it to 1400 K in 9 ps and then to 100 K, and relaxed it. r²SCAN at 500 eV (PAW, Γ point, dipole correction) then relaxed it for up to 12 steps, towards 0.12 eV/Å. Atoms tagged 0 stayed where the potentials put them, and those tagged 2 moved as one body. The undoped stacks' and crystalline oxides' values were calculated beforehand in the DFT code, with the same PAW files. A threshold shift is the vacuum step of a blank, which is the same stack with a layer of HfO₂, less this stack's. The blank's layer has as many cations as this one. What HSE06 adds to the blank is taken from a blank with eight. No cell was tested for whether bonds still join the silica to the hafnia.", "check_against_measurements": "At this dose the method failed its check. With La, Al and Y, mean shifts from the blank were 0.165 V off, where predicting no shift gives 0.166, though the three came out in the measured order. From the stack with no layer, which wasn't the check's zero, they were 0.05 V off. The measured values were interpolated or scaled from other doses, and the other elements and quantities are unchecked at this one. No measured shift was compared for Cs.", "limits": "There is no silicon channel, gate metal or fixed charge, and the layer was put at the interface by hand. The potentials have no explicit long-range electrostatics. PET-MAD's energies favour large dipoles more than r²SCAN's do, so it probably exaggerates differences between layers. The slab's free faces can set its gap. The melt's height is fixed by an assumed volume for each oxide, which the added thickness mostly repeats.", "note": "This is one small glass. Its step scatters from glass to glass by 0.6 to 1.2 V, depending on the layer, so only the mean of many is a prediction. A state's shares are as the DFT code divides it among the atoms, and another division would give other shares.", "zero_of_the_shifts": "The blank only adds HfO₂ to HfO₂, which should shift nothing, yet its vacuum step lies 0.21 ± 0.05 V from that of the stack with no layer, for an unknown cause. So the zero of these shifts is unsure by about that much, and those from the blank were mostly more negative than the measured ones.", "threshold_shift_of_all_cells_V": {"mean": -1.535, "standard_error": 0.116, "cells": 126, "mean_from_the_stack_with_no_layer": -1.317}, "r2SCAN": {"vacuum_step_hafnia_less_silica_eV": -0.949, "slab_gap_eV": 4.335, "highest_filled_state_shares": {"O": 0.95, "Si": 0.0, "Hf": 0.05, "Cs": 0.0}, "lowest_empty_state_shares": {"O": 0.44, "Si": 0.0, "Hf": 0.56, "Cs": 0.0}, "threshold_shift_V": -0.869, "largest_force_left_eV_per_angstrom": 0.06, "dopants": {"Cs": {"effective_coordination_number": 6.8, "oxygen_bond_angstrom": 3.222, "share_of_its_oxygens_on_Si": 0.61, "share_of_its_oxygens_on_Hf": 0.65}}, "Si_O_Si_bridges": 44, "oxygens_on_one_Si": 8, "O_O_bonds": 0}, "structure_from_the_learned_potentials": {"cell_angstrom": [10.5, 10.5, 29.0], "elements": "O O O Si O O Si Si O O O O O O Si O O Si Si O O O Si O O Si Si Si Si O O O Si Si O O O O O O O O O Si O Si O O O O O O Si Si Si O Si O Si O Si O O Si O Si Si O O O O O O O Hf Hf O O O Hf O O O Hf O Hf Hf O O O O Hf O Hf O O Hf O Hf O Hf O O Hf O Hf O O O O O O Hf O O O O Hf Hf Hf O O O O O Hf O Hf O O O Hf Hf Hf O O Hf O Hf O O O O O Cs O O Cs Cs Cs", "tags": "010101000100110001111001111100000010100001110011001100111000000011110011212111122111122221111111211112222122122221112211222111121211211221221121111111", "positions_angstrom": [[1.491, 1.993, 9.024], [0.51, 4.697, 12.699], [9.067, 2.102, 5.518], [3.64, 9.073, 14.313], [9.126, 8.83, 7.676], [2.392, 5.61, 14.454], [10.117, 4.784, 8.4], [3.852, 3.66, 6.687], [1.049, 8.034, 7.742], [5.317, 8.355, 10.424], [8.272, 7.332, 5.675], [5.706, 0.946, 8.245], [7.557, 2.009, 10.073], [0.227, 10.186, 9.068], [5.2, 6.271, 7.301], [8.322, 10.027, 5.48], [3.523, 3.583, 8.247], [0.848, 0.765, 10.075], [1.221, 6.05, 13.424], [0.067, 8.767, 11.984], [7.869, 8.377, 11.598], [2.605, 4.09, 5.774], [10.39, 8.672, 8.678], [1.767, 10.441, 11.102], [9.196, 6.283, 11.85], [8.67, 2.104, 11.269], [6.584, 9.204, 11.01], [9.864, 4.844, 11.556], [1.323, 4.971, 6.149], [8.034, 4.657, 5.872], [4.728, 7.453, 6.296], [4.507, 6.543, 8.749], [7.152, 0.854, 8.996], [3.943, 8.838, 6.591], [2.716, 8.13, 10.406], [4.949, 4.838, 6.597], [10.296, 4.711, 9.989], [9.481, 3.463, 7.696], [6.614, 1.457, 5.799], [8.233, 0.871, 7.777], [0.058, 4.29, 5.41], [7.235, 9.95, 9.739], [2.898, 3.515, 10.876], [4.012, 7.985, 9.466], [1.112, 4.947, 7.777], [1.286, 8.006, 6.13], [10.136, 1.584, 10.826], [6.093, 10.255, 12.136], [4.82, 10.1, 6.165], [6.773, 6.34, 7.562], [8.782, 3.651, 11.779], [9.896, 7.693, 9.834], [9.26, 3.594, 6.078], [5.319, 1.043, 6.654], [2.594, 3.095, 9.441], [2.87, 8.418, 15.624], [6.744, 0.803, 13.24], [9.29, 6.03, 7.76], [9.034, 8.709, 6.051], [0.013, 8.662, 5.402], [8.076, 6.075, 6.679], [2.578, 8.879, 5.741], [1.52, 6.485, 5.652], [8.101, 0.973, 6.154], [2.691, 9.086, 13.016], [1.798, 8.629, 11.725], [9.389, 7.824, 11.362], [1.682, 6.95, 12.181], [3.565, 8.89, 8.17], [4.25, 2.17, 6.258], [4.966, 8.124, 14.437], [8.179, 1.267, 12.562], [6.829, 5.236, 22.892], [4.164, 2.548, 16.089], [4.117, 5.473, 22.992], [10.137, 8.946, 18.53], [8.214, 8.548, 18.159], [0.999, 10.232, 19.446], [0.226, 6.778, 14.499], [4.234, 1.57, 23.031], [8.141, 0.122, 23.034], [6.154, 6.14, 19.181], [9.479, 3.035, 18.699], [7.988, 6.952, 19.213], [6.838, 2.575, 17.121], [6.899, 7.164, 22.206], [1.335, 3.429, 21.423], [5.196, 7.186, 23.425], [10.415, 3.353, 23.011], [8.248, 1.246, 20.706], [2.276, 6.372, 19.999], [3.105, 2.859, 17.663], [0.516, 8.296, 16.979], [0.454, 1.616, 18.685], [6.917, 3.474, 19.598], [3.46, 1.24, 18.678], [9.492, 8.944, 22.827], [1.333, 2.139, 17.02], [4.013, 6.182, 19.128], [7.035, 0.125, 14.686], [7.775, 1.715, 18.75], [7.958, 7.922, 23.598], [8.244, 6.046, 21.061], [9.107, 4.973, 22.586], [5.624, 1.82, 21.598], [4.523, 10.07, 18.978], [2.648, 1.98, 21.95], [4.827, 5.26, 21.177], [9.355, 0.509, 18.061], [2.263, 4.886, 22.429], [2.912, 10.362, 23.191], [8.416, 8.877, 21.117], [6.319, 3.742, 21.444], [3.333, 6.419, 17.178], [3.428, 9.69, 20.795], [1.545, 3.491, 19.35], [10.19, 6.633, 23.072], [4.107, 8.8, 22.661], [4.783, 7.737, 16.473], [5.399, 1.039, 15.626], [4.564, 3.52, 23.506], [5.425, 10.381, 23.152], [7.952, 3.16, 22.49], [0.805, 5.235, 17.153], [10.109, 7.023, 19.349], [10.375, 4.949, 18.806], [4.434, 4.29, 18.4], [9.318, 1.665, 22.368], [8.426, 5.35, 18.06], [0.139, 0.216, 22.979], [5.13, 9.922, 16.953], [6.413, 4.575, 17.77], [6.761, 10.48, 21.526], [1.577, 6.782, 16.099], [4.504, 8.09, 18.588], [2.81, 7.214, 22.887], [1.621, 0.084, 21.458], [3.989, 0.117, 14.592], [1.227, 6.691, 21.68], [5.732, 8.634, 21.258], [0.319, 1.704, 20.884], [10.488, 4.953, 20.98], [0.769, 8.66, 21.794], [6.3, 0.312, 19.424], [2.464, 2.233, 13.421], [5.967, 6.085, 16.501], [5.782, 2.007, 13.703], [4.924, 5.485, 12.702], [9.77, 9.68, 14.74], [9.404, 3.649, 15.282]]}, "structure_after_r2SCAN": {"cell_angstrom": [10.5, 10.5, 29.0], "elements": "O O O Si O O Si Si O O O O O O Si O O Si Si O O O Si O O Si Si Si Si O O O Si Si O O O O O O O O O Si O Si O O O O O O Si Si Si O Si O Si O Si O O Si O Si Si O O O O O O O Hf Hf O O O Hf O O O Hf O Hf Hf O O O O Hf O Hf O O Hf O Hf O Hf O O Hf O Hf O O O O O O Hf O O O O Hf Hf Hf O O O O O Hf O Hf O O O Hf Hf Hf O O Hf O Hf O O O O O Cs O O Cs Cs Cs", "tags": "010101000100110001111001111100000010100001110011001100111000000011110011212111122111122221111111211112222122122221112211222111121211211221221121111111", "positions_angstrom": [[1.491, 1.993, 9.024], [0.484, 4.579, 12.64], [9.067, 2.102, 5.518], [3.592, 8.884, 14.299], [9.126, 8.83, 7.676], [2.376, 5.465, 14.361], [10.117, 4.784, 8.4], [3.852, 3.66, 6.687], [1.049, 8.034, 7.742], [5.305, 8.365, 10.392], [8.272, 7.332, 5.675], [5.706, 0.946, 8.245], [7.529, 2.004, 10.076], [0.214, 10.192, 9.051], [5.2, 6.271, 7.301], [8.322, 10.027, 5.48], [3.523, 3.583, 8.247], [0.84, 0.755, 10.075], [1.207, 5.923, 13.346], [0.051, 8.708, 11.982], [7.857, 8.339, 11.56], [2.605, 4.09, 5.774], [10.39, 8.672, 8.678], [1.743, 10.414, 11.096], [9.169, 6.236, 11.819], [8.646, 2.072, 11.269], [6.582, 9.182, 10.981], [9.826, 4.794, 11.533], [1.323, 4.971, 6.149], [8.034, 4.657, 5.872], [4.728, 7.453, 6.296], [4.507, 6.543, 8.749], [7.152, 0.854, 8.996], [3.943, 8.838, 6.591], [2.691, 8.098, 10.38], [4.949, 4.838, 6.597], [10.282, 4.68, 9.98], [9.481, 3.463, 7.696], [6.614, 1.457, 5.799], [8.233, 0.871, 7.777], [0.058, 4.29, 5.41], [7.247, 9.942, 9.723], [2.944, 3.466, 10.882], [3.999, 7.976, 9.462], [1.112, 4.947, 7.777], [1.286, 8.006, 6.13], [10.114, 1.574, 10.811], [6.089, 10.224, 12.105], [4.82, 10.1, 6.165], [6.773, 6.34, 7.562], [8.721, 3.625, 11.759], [9.902, 7.677, 9.822], [9.26, 3.594, 6.078], [5.319, 1.043, 6.654], [2.616, 3.066, 9.447], [2.804, 8.201, 15.589], [6.742, 0.725, 13.24], [9.29, 6.03, 7.76], [9.034, 8.709, 6.051], [0.013, 8.662, 5.402], [8.076, 6.075, 6.679], [2.578, 8.879, 5.741], [1.52, 6.485, 5.652], [8.101, 0.973, 6.154], [2.63, 8.954, 13.01], [1.763, 8.52, 11.711], [9.372, 7.778, 11.345], [1.625, 6.834, 12.092], [3.565, 8.89, 8.17], [4.25, 2.17, 6.258], [4.894, 7.897, 14.383], [8.174, 1.225, 12.562], [6.68, 4.887, 22.78], [4.058, 2.29, 16.036], [3.968, 5.124, 22.879], [9.97, 8.604, 18.462], [8.062, 8.173, 18.049], [0.847, 9.885, 19.339], [0.197, 6.635, 14.411], [4.085, 1.221, 22.919], [7.992, -0.228, 22.921], [6.005, 5.759, 19.064], [9.33, 2.678, 18.577], [7.843, 6.561, 19.074], [6.68, 2.183, 17.003], [6.75, 6.814, 22.093], [1.186, 3.08, 21.31], [5.046, 6.837, 23.312], [10.266, 3.004, 22.899], [8.113, 0.9, 20.594], [2.133, 6.016, 19.89], [2.932, 2.523, 17.572], [0.414, 8.024, 16.928], [0.304, 1.26, 18.564], [6.747, 3.109, 19.476], [3.29, 0.918, 18.595], [9.342, 8.594, 22.714], [1.178, 1.784, 16.887], [3.878, 5.86, 19.03], [7.039, -0.017, 14.648], [7.64, 1.365, 18.661], [7.808, 7.572, 23.486], [8.095, 5.697, 20.948], [8.958, 4.624, 22.473], [5.475, 1.47, 21.486], [4.387, 9.75, 18.861], [2.499, 1.63, 21.837], [4.678, 4.911, 21.064], [9.201, 0.145, 17.969], [2.114, 4.536, 22.316], [2.763, 10.013, 23.078], [8.267, 8.527, 21.004], [6.17, 3.392, 21.331], [3.232, 6.129, 17.077], [3.28, 9.348, 20.681], [1.389, 3.15, 19.216], [10.041, 6.284, 22.959], [3.958, 8.45, 22.549], [4.702, 7.433, 16.397], [5.385, 0.828, 15.634], [4.415, 3.171, 23.394], [5.276, 10.031, 23.039], [7.803, 2.811, 22.378], [0.669, 4.963, 17.024], [9.956, 6.654, 19.229], [10.244, 4.594, 18.676], [4.252, 3.973, 18.294], [9.169, 1.316, 22.256], [8.271, 4.965, 17.929], [-0.01, -0.134, 22.866], [5.054, 9.655, 16.887], [6.221, 4.206, 17.656], [6.612, 10.131, 21.413], [1.488, 6.541, 16.04], [4.41, 7.767, 18.494], [2.661, 6.864, 22.775], [1.472, -0.266, 21.346], [3.98, -0.083, 14.554], [1.078, 6.341, 21.567], [5.583, 8.285, 21.146], [0.17, 1.362, 20.761], [10.336, 4.594, 20.855], [0.62, 8.31, 21.682], [6.149, -0.012, 19.335], [2.46, 2.046, 13.389], [5.837, 5.729, 16.386], [5.775, 1.909, 13.734], [4.965, 5.153, 12.825], [9.825, 9.621, 14.742], [9.189, 3.531, 15.122]]}, "run_times": ["melt and quench of 2 cells with the learned potential PET-MAD, 64 runs (150 atoms): 2,106 to 4,467 s each on 4 vCPUs (AMD EPYC, Intel Xeon).", "r²SCAN relaxation, 127 runs (150 atoms): 109 to 1,030 s each on 16 vCPUs (AMD EPYC, Intel Xeon).", "HSE06 single point, 4 runs (150 atoms): 405 to 669 s each on 16 vCPUs (AMD EPYC, Intel Xeon)."]}